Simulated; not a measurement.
{"formula": "BaCa(BO3)F", "space_group": "Cm", "property": "relaxed structure and formation energy", "method": {"name": "r²SCAN", "program": "dft", "known_error": "On oxides and halides in our tests, it missed measured formation enthalpies by 0.07 eV per atom and volumes by 1% on average. Its competing phases and elements may have used any of our builds. Put on one zero, their energies agreed within 0.13 meV per atom in nine of ten, but about one magnetic run in fifty ended in another state."}, "notes": ["A learned potential took the relaxation's first steps, and DFT finished it. No distortion of lower symmetry was looked for, except any that an order of spins or orbitals brings, so the crystal may be unstable against one.", "The hull is built from a list of measured and predicted phases of these elements, in the same method. Most of those were relaxed by a learned potential and then loosely by DFT, which in a few left the potential's cell as it was.", "A label such as Ba1 counts that element's sites, in the structure's order.", "The gap in r²SCAN is typically 20 to 30% too narrow, by our tests."], "structure": {"cell": {"a": 8.765, "b": 15.895, "c": 4.416, "beta": 90.7}, "sites": [["Ba", "2a", 0, 0, 0], ["Ba", "4b", 0.0787, 0.3493, 0.9376], ["Ca", "2a", 0.3355, 0, 0.4915], ["Ca", "4b", 0.4087, 0.3056, 0.438], ["B", "2a", 0.7094, 0, 0.4642], ["B", "4b", 0.2192, 0.1629, 0.4529], ["O", "2a", 0.5911, 0, 0.6681], ["O", "4b", 0.1203, 0.0951, 0.4675], ["O", "4b", 0.1611, 0.244, 0.4469], ["O", "4b", 0.2696, 0.4252, 0.3634], ["O", "4b", 0.3756, 0.1508, 0.445], ["F", "2a", 0.3102, 0, 0.9904], ["F", "4b", 0.4001, 0.3069, 0.9365]], "relaxed_in": "r²SCAN", "before_relaxation": {"source": "a calculated one from the Alexandria database", "space_group": "Cm", "cell": {"a": 8.87, "b": 16.064, "c": 4.48, "beta": 90.71}, "sites": [["Ba", "2a", 0, 0, 0], ["Ba", "4b", 0.075, 0.3495, 0.9298], ["Ca", "2a", 0.3338, 0, 0.485], ["Ca", "4b", 0.4052, 0.3059, 0.4296], ["B", "2a", 0.7077, 0, 0.4494], ["B", "4b", 0.2163, 0.1631, 0.4457], ["O", "2a", 0.5899, 0, 0.6517], ["O", "4b", 0.1181, 0.0952, 0.4598], ["O", "4b", 0.1578, 0.2438, 0.4397], ["O", "4b", 0.2676, 0.4254, 0.3478], ["O", "4b", 0.3719, 0.151, 0.4383], ["F", "2a", 0.3119, 0, 0.984], ["F", "4b", 0.3969, 0.3058, 0.9277]]}}, "values": {"formation_energy_eV_per_atom": -3.344, "energy_above_hull_meV_per_atom": 7, "cohesive_energy_eV_per_atom": 6.16, "band_gap_eV": 4.53, "gap_is_direct": false, "least_direct_gap_eV": 4.6, "density_g_per_cm3": 4.13, "volume_Å3_per_atom": 14.65, "magnetic_order": "none", "dimensions_of_bonding": 3, "is_polar": true, "nearest_neighbours_Å": {"B–O": 1.38, "Ca–F": 2.2, "Ba–O": 2.68, "Ba–F": 2.72}, "neighbours": {"Ba1": "3 F (1 at 2.72 and 2 at 3.20 Å) and 6 O (2 at 2.76, 2 at 2.85 and 2 at 3.00 Å) [2 more O at 3.64 Å]", "Ba2": "7 O (6 at 2.68 to 2.89 and 1 at 3.28 Å) and 3 F (1 at 2.90, 1 at 2.94 and 1 at 3.37 Å)", "Ca1 and Ca2": "2 F at 2.20 to 2.22 Å and 5 O at 2.28 to 2.48 Å", "B1 and B2": "3 O at 1.38 to 1.39 Å", "O1": "1 B at 1.38 Å, 1 Ca at 2.36 Å and 2 Ba at 2.68 Å", "O2, O3 and O5": "1 B at 1.38 to 1.39 Å, 2 Ca at 2.35 to 2.48 Å and 2 Ba at 2.76 to 3.00 Å", "O4": "1 B at 1.38 Å, 1 Ca at 2.28 Å and 3 Ba (1 at 2.78, 1 at 2.85 and 1 at 3.28 Å)", "F1": "2 Ca at 2.22 Å (169° apart) and 3 Ba (1 at 2.72 and 2 at 3.37 Å)", "F2": "2 Ca at 2.20 and 2.22 Å (176° apart) and 3 Ba (1 at 2.90, 1 at 2.94 and 1 at 3.20 Å)"}, "shortest_distances_of_other_pairs_Å": {"Ca–B": 2.77, "Ba–B": 3.29, "Ba–Ca": 3.62}, "lowest_mixture_of_other_formulas": [{"formula": "Ca3(BO3)2", "space_group": "R-3c", "share_of_atoms": 0.393, "formation_energy_eV_per_atom": -3.146, "structure_is_from": "the Materials Project"}, {"formula": "Ba2Ca(BO3)2", "space_group": "C2/m", "share_of_atoms": 0.393, "formation_energy_eV_per_atom": -3.101, "structure_is_from": "the Materials Project"}, {"formula": "BaF2", "space_group": "Fm-3m", "share_of_atoms": 0.214, "formation_energy_eV_per_atom": -4.183, "structure_is_from": "the Materials Project"}], "energy_above_that_mixture_meV_per_atom": 7}, "notes_on_the_results": {"notes": ["Through its 6 O and 3 F, Ba1 shares faces with 4 Ca, edges with 4 Ba, 2 Ca and 1 B, and corners with 6 Ba and 4 B. Through its 7 O and 3 F, Ba2 shares faces with 2 Ba and 5 Ca, edges with 2 Ba, 1 Ca and 1 B, and corners with 5 Ba and 5 B. Through its 5 O and 2 F, Ca1 shares faces with 4 Ba, edges with 2 Ba and 2 B, and corners with 6 Ca and 1 B. Through its 5 O and 2 F, Ca2 shares faces with 5 Ba, edges with 1 Ba and 2 B, and corners with 6 Ca and 1 B. Through its 3 O, B1 shares edges with 3 Ba, and corners with 2 Ba and 3 Ca. Through its 3 O, B2 shares edges with 3 Ca, and corners with 6 Ba.", "The formation energy is relative to bcc Ba, fcc Ca, α-rhombohedral B, O₂ molecules and F₂ molecules.", "No other structure of this formula was found to lie lower.", "No moments survive from a start with parallel spins.", "The band gap is indirect, from the zone-boundary point k = (0, 0, 0.5) to Γ. The least direct gap lies at Γ. Here k is in the reciprocal axes of the conventional cell."]}, "run_times": {"relaxation_and_ground_state": ["The learned potential PET-MAD, first guess at the structure, which DFT may not use (21 atoms): 19 s on 4 vCPUs (AMD EPYC).", "r²SCAN single point (21 atoms, 32 k-points, spin-polarised): 39 s on 4 vCPUs (AMD EPYC).", "r²SCAN single point (21 atoms, 144 k-points): 17 s on 16 vCPUs (AMD EPYC).", "r²SCAN relaxation (21 atoms, 32 k-points, 5 steps): 14 s on 16 vCPUs (AMD EPYC).", "r²SCAN single point with band energies (21 atoms, 32 k-points, bands at 81 k-points): 20 s on 16 vCPUs (AMD EPYC).", "r²SCAN single point with band energies (21 atoms, 32 k-points, bands at 20 k-points): 24 s on 4 vCPUs (AMD EPYC).", "Together these used 19 vCPU-minutes."]}}